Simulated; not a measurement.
{"material": "amorphous SiO₂/largely crystalline HfO₂ with an oxide layer of In, at 3.6×10¹⁴ cations/cm²", "family": "thinner and thicker dipole layers between amorphous silica and largely crystalline hafnia", "design": {"dopant": "In", "codopant": null, "share": 50, "cations": 4}, "added_cations_1e14_per_cm2": {"In": 3.63}, "method": "Learned potentials made this structure. NEP89 quenched the two films, and PET-MAD relaxed them, and then, with every mass set to 25 u, melted the middle of the stack at 5000 K, held it at 3200 K for 4.5 ps, cooled it to 1400 K in 9 ps and then to 100 K, and relaxed it. r²SCAN at 500 eV (PAW, Γ point, dipole correction) then relaxed it for up to 12 steps, towards 0.12 eV/Å. Atoms tagged 0 stayed where the potentials put them, and those tagged 2 moved as one body. The undoped stacks' and crystalline oxides' values were calculated beforehand in the DFT code, with the same PAW files. A threshold shift is the vacuum step of a blank, which is the same stack with a layer of HfO₂, less this stack's. The blank's layer has as many cations as this one. What HSE06 adds to the blank is taken from a blank with eight. No cell was tested for whether bonds still join the silica to the hafnia.", "check_against_measurements": "At this dose the method failed its check. With La, Al and Y, mean shifts from the blank were 0.165 V off, where predicting no shift gives 0.166, though the three came out in the measured order. From the stack with no layer, which wasn't the check's zero, they were 0.05 V off. The measured values were interpolated or scaled from other doses, and the other elements and quantities are unchecked at this one. No measured shift was compared for In.", "limits": "There is no silicon channel, gate metal or fixed charge, and the layer was put at the interface by hand. The potentials have no explicit long-range electrostatics. PET-MAD's energies favour large dipoles more than r²SCAN's do, so it probably exaggerates differences between layers. The slab's free faces can set its gap. The melt's height is fixed by an assumed volume for each oxide, which the added thickness mostly repeats.", "note": "This is one small glass. Its step scatters from glass to glass by 0.6 to 1.2 V, depending on the layer, so only the mean of many is a prediction. A state's shares are as the DFT code divides it among the atoms, and another division would give other shares.", "zero_of_the_shifts": "The blank only adds HfO₂ to HfO₂, which should shift nothing, yet its vacuum step lies 0.21 ± 0.05 V from that of the stack with no layer, for an unknown cause. So the zero of these shifts is unsure by about that much, and those from the blank were mostly more negative than the measured ones. This layer's mean shift is negative from the blank and positive from the stack with no layer, so the calculation doesn't show which way it moves a threshold.", "threshold_shift_of_all_cells_V": {"mean": -0.152, "standard_error": 0.062, "cells": 127, "mean_from_the_stack_with_no_layer": 0.06}, "r2SCAN": {"vacuum_step_hafnia_less_silica_eV": -0.939, "slab_gap_eV": 3.532, "highest_filled_state_shares": {"O": 0.95, "Si": 0.0, "Hf": 0.04, "In": 0.0}, "lowest_empty_state_shares": {"O": 0.52, "Si": 0.01, "Hf": 0.12, "In": 0.34}, "threshold_shift_V": -1.053, "largest_force_left_eV_per_angstrom": 0.081, "dopants": {"In": {"effective_coordination_number": 4.92, "oxygen_bond_angstrom": 2.136, "share_of_its_oxygens_on_Si": 0.32, "share_of_its_oxygens_on_Hf": 0.84}}, "Si_O_Si_bridges": 44, "oxygens_on_one_Si": 8, "O_O_bonds": 0}, "structure_from_the_learned_potentials": {"cell_angstrom": [10.5, 10.5, 28.0], "elements": "O O O Si O Si O Si O O O Si Si O Si O Si O O Si O O O Si Si O O O Si Si O Si O Si O Si O Si O Si O O Si O Si O O O O Si O O O O O O O O O O Si O Si O Si O O O O O Si O Hf Hf O Hf O O O O O O Hf O Hf Hf O Hf O Hf O O O O O Hf Hf Hf O O Hf O Hf O O O O Hf Hf O O O Hf O O O Hf O O Hf O O O Hf O O O O O O Hf O Hf O O O Hf O O Hf O O Hf O In O O O In O O O In In", "tags": "1110100110100011111010010000001110010101011001001011010100111100100011102221121221221211112211121112121211212121221211222122212121112122121212211111111111", "positions_angstrom": [[2.552, 5.702, 10.044], [0.874, 8.983, 12.417], [4.604, 0.45, 10.052], [3.048, 6.274, 8.635], [5.663, 5.569, 9.86], [3.704, 4.766, 6.17], [3.866, 1.414, 7.68], [4.504, 0.768, 11.674], [10.172, 9.734, 10.104], [5.513, 8.206, 5.555], [7.19, 6.097, 11.892], [8.765, 9.824, 6.488], [5.03, 0.634, 8.497], [2.208, 0.648, 5.731], [2.415, 9.0, 11.679], [4.661, 3.584, 14.185], [5.647, 7.072, 9.196], [2.488, 8.453, 14.858], [8.943, 1.778, 9.845], [8.962, 6.721, 6.679], [6.65, 8.468, 12.831], [8.94, 5.704, 7.959], [10.147, 10.12, 5.643], [4.197, 4.273, 15.591], [7.987, 1.631, 8.474], [7.657, 6.452, 5.708], [0.04, 3.918, 9.116], [5.44, 9.821, 7.606], [5.764, 9.775, 5.998], [8.961, 4.293, 8.755], [3.436, 10.12, 12.261], [7.29, 7.684, 11.624], [1.038, 1.354, 9.466], [3.611, 1.467, 6.08], [2.461, 5.691, 5.567], [6.743, 4.912, 10.909], [8.666, 0.412, 7.678], [0.375, 4.055, 12.606], [1.766, 6.825, 7.814], [1.003, 10.225, 9.311], [6.324, 6.992, 7.752], [8.032, 4.408, 10.072], [2.734, 5.883, 11.625], [6.371, 1.542, 8.547], [6.106, 6.777, 6.147], [2.937, 7.483, 11.902], [8.414, 3.063, 7.825], [5.112, 5.533, 5.744], [2.164, 9.42, 10.129], [1.471, 6.856, 6.205], [6.498, 8.015, 10.199], [9.29, 10.396, 12.656], [4.819, 0.511, 5.403], [3.9, 2.291, 11.94], [8.879, 8.308, 7.084], [3.974, 5.036, 12.18], [3.632, 4.993, 7.79], [3.628, 3.132, 5.757], [0.702, 3.303, 14.028], [0.272, 2.885, 11.495], [9.87, 9.31, 11.633], [8.896, 8.032, 11.504], [1.202, 9.896, 6.15], [1.726, 8.403, 5.67], [4.656, 3.61, 12.543], [1.096, 9.805, 7.754], [4.09, 7.516, 8.833], [7.354, 10.024, 5.671], [6.112, 3.716, 11.805], [1.444, 5.238, 12.324], [10.453, 2.465, 9.966], [10.402, 6.494, 5.937], [4.09, 9.402, 22.163], [9.347, 9.397, 22.175], [5.237, 0.649, 22.597], [1.956, 0.282, 17.065], [1.019, 4.035, 18.918], [0.31, 2.397, 20.778], [6.876, 9.416, 15.249], [5.562, 5.901, 20.778], [5.233, 4.152, 22.592], [3.217, 8.931, 17.466], [4.086, 5.898, 22.162], [8.093, 2.397, 20.592], [7.473, 0.243, 16.807], [1.428, 0.649, 21.06], [6.634, 2.173, 16.695], [4.249, 8.941, 15.77], [3.598, 3.148, 16.695], [10.128, 2.372, 18.742], [0.313, 9.399, 20.78], [8.088, 5.901, 20.591], [6.342, 4.216, 18.793], [8.957, 0.848, 18.085], [3.606, 0.58, 15.904], [1.422, 7.648, 21.056], [7.416, 4.118, 16.887], [4.769, 1.624, 17.344], [5.644, 7.831, 19.061], [2.796, 0.654, 22.535], [0.629, 8.936, 14.807], [10.49, 7.643, 22.59], [4.63, 9.584, 18.9], [5.232, 7.649, 22.593], [2.961, 5.297, 15.613], [5.462, 10.108, 17.039], [8.051, 0.649, 22.553], [7.51, 7.592, 15.978], [4.087, 2.398, 22.165], [9.531, 7.6, 14.926], [2.836, 5.895, 20.573], [0.102, 7.616, 19.049], [1.424, 4.147, 21.058], [2.841, 9.41, 20.575], [5.51, 4.795, 16.373], [5.568, 9.402, 20.783], [10.191, 1.972, 15.129], [8.549, 0.827, 15.149], [2.793, 4.15, 22.531], [9.344, 2.395, 22.175], [0.308, 5.896, 20.774], [6.078, 0.6, 18.998], [8.047, 7.65, 22.548], [6.678, 4.15, 21.074], [10.49, 4.146, 22.592], [8.299, 8.906, 17.431], [2.84, 2.397, 20.574], [3.398, 0.792, 18.508], [2.794, 7.651, 22.525], [9.538, 4.878, 12.946], [9.906, 9.404, 18.607], [8.971, 3.548, 15.625], [9.342, 5.895, 22.174], [7.653, 5.695, 15.186], [8.046, 4.148, 22.548], [8.097, 9.407, 20.592], [9.535, 5.447, 14.838], [10.494, 0.646, 22.595], [0.508, 9.313, 16.887], [6.682, 0.65, 21.077], [7.792, 6.231, 17.597], [5.567, 2.399, 20.784], [6.677, 7.65, 21.075], [0.964, 0.388, 15.007], [9.68, 5.826, 18.619], [0.728, 2.219, 16.907], [8.927, 3.854, 18.295], [5.486, 7.439, 16.3], [7.377, 10.315, 13.416], [5.879, 0.776, 12.47], [0.836, 0.505, 18.937], [0.112, 5.562, 16.594], [5.629, 6.051, 18.188], [1.712, 4.316, 16.96]]}, "structure_after_r2SCAN": {"cell_angstrom": [10.5, 10.5, 28.0], "elements": "O O O Si O Si O Si O O O Si Si O Si O Si O O Si O O O Si Si O O O Si Si O Si O Si O Si O Si O Si O O Si O Si O O O O Si O O O O O O O O O O Si O Si O Si O O O O O Si O Hf Hf O Hf O O O O O O Hf O Hf Hf O Hf O Hf O O O O O Hf Hf Hf O O Hf O Hf O O O O Hf Hf O O O Hf O O O Hf O O Hf O O O Hf O O O O O O Hf O Hf O O O Hf O O Hf O O Hf O In O O O In O O O In In", "tags": "1110100110100011111010010000001110010101011001001011010100111100100011102221121221221211112211121112121211212121221211222122212121112122121212211111111111", "positions_angstrom": [[2.498, 5.705, 10.014], [0.848, 8.824, 12.237], [4.531, 0.385, 9.999], [3.048, 6.274, 8.635], [5.644, 5.531, 9.804], [3.704, 4.766, 6.17], [3.866, 1.414, 7.68], [4.428, 0.744, 11.592], [10.133, 9.749, 10.055], [5.513, 8.206, 5.555], [7.097, 6.031, 11.871], [8.765, 9.824, 6.488], [5.03, 0.634, 8.497], [2.208, 0.648, 5.731], [2.408, 8.956, 11.624], [4.421, 3.553, 14.075], [5.632, 7.05, 9.189], [2.098, 8.747, 14.626], [8.939, 1.778, 9.852], [8.962, 6.721, 6.679], [6.806, 8.361, 12.897], [8.94, 5.704, 7.959], [10.147, 10.12, 5.643], [3.824, 4.412, 15.342], [7.987, 1.631, 8.474], [7.657, 6.452, 5.708], [0.04, 3.918, 9.116], [5.44, 9.821, 7.606], [5.764, 9.775, 5.998], [8.961, 4.293, 8.755], [3.399, 10.095, 12.24], [7.286, 7.597, 11.596], [1.033, 1.357, 9.482], [3.611, 1.467, 6.08], [2.461, 5.691, 5.567], [6.691, 4.851, 10.868], [8.666, 0.412, 7.678], [0.293, 4.17, 12.541], [1.766, 6.825, 7.814], [0.993, 10.233, 9.3], [6.324, 6.992, 7.752], [8.008, 4.382, 10.058], [2.713, 5.894, 11.585], [6.371, 1.542, 8.547], [6.106, 6.777, 6.147], [3.014, 7.476, 11.849], [8.414, 3.063, 7.825], [5.112, 5.533, 5.744], [2.157, 9.415, 10.088], [1.471, 6.856, 6.205], [6.425, 7.996, 10.238], [9.336, 10.068, 12.75], [4.819, 0.511, 5.403], [3.814, 2.255, 11.832], [8.879, 8.308, 7.084], [3.952, 5.019, 12.073], [3.632, 4.993, 7.79], [3.628, 3.132, 5.757], [0.505, 3.477, 13.998], [0.237, 2.918, 11.501], [9.861, 9.144, 11.52], [8.874, 7.897, 11.296], [1.202, 9.896, 6.15], [1.726, 8.403, 5.67], [4.56, 3.571, 12.45], [1.096, 9.805, 7.754], [4.09, 7.516, 8.833], [7.354, 10.024, 5.671], [6.04, 3.653, 11.749], [1.407, 5.301, 12.28], [10.449, 2.474, 9.972], [10.402, 6.494, 5.937], [3.652, 9.602, 21.876], [8.909, 9.597, 21.889], [4.798, 0.849, 22.31], [1.58, 0.433, 16.816], [0.57, 4.262, 18.633], [-0.128, 2.597, 20.492], [6.342, 9.659, 15.015], [5.124, 6.101, 20.492], [4.795, 4.352, 22.306], [2.814, 9.145, 17.186], [3.648, 6.098, 21.876], [7.654, 2.597, 20.306], [7.024, 0.424, 16.589], [0.99, 0.849, 20.774], [6.224, 2.358, 16.401], [3.881, 9.198, 15.473], [3.213, 3.387, 16.532], [9.695, 2.569, 18.487], [-0.125, 9.599, 20.493], [7.65, 6.101, 20.305], [5.904, 4.392, 18.504], [8.546, 1.045, 17.806], [3.226, 0.833, 15.668], [0.984, 7.848, 20.77], [7.005, 4.29, 16.57], [4.372, 1.846, 17.148], [5.237, 8.023, 18.775], [2.358, 0.854, 22.249], [0.206, 9.186, 14.514], [10.052, 7.843, 22.304], [4.208, 9.768, 18.626], [4.794, 7.849, 22.307], [2.565, 5.386, 15.212], [5.032, 10.31, 16.826], [7.613, 0.849, 22.267], [7.071, 7.773, 15.624], [3.649, 2.598, 21.878], [9.171, 7.766, 14.697], [2.397, 6.095, 20.287], [-0.33, 7.806, 18.749], [0.986, 4.347, 20.771], [2.403, 9.61, 20.289], [5.113, 5.021, 16.09], [5.13, 9.602, 20.497], [9.834, 2.167, 14.956], [8.23, 0.934, 14.92], [2.355, 4.35, 22.245], [8.906, 2.595, 21.888], [-0.13, 6.096, 20.488], [5.714, 0.805, 18.715], [7.609, 7.85, 22.262], [6.24, 4.35, 20.788], [10.051, 4.346, 22.306], [7.875, 9.091, 17.116], [2.402, 2.597, 20.288], [3.005, 0.985, 18.28], [2.355, 7.851, 22.239], [9.447, 5.022, 12.716], [9.484, 9.592, 18.296], [8.571, 3.727, 15.322], [8.904, 6.095, 21.887], [7.261, 5.866, 14.864], [7.608, 4.348, 22.262], [7.658, 9.607, 20.306], [9.166, 5.649, 14.578], [10.056, 0.846, 22.309], [0.083, 9.511, 16.603], [6.244, 0.85, 20.791], [7.368, 6.426, 17.269], [5.129, 2.599, 20.498], [6.239, 7.85, 20.788], [0.623, 0.615, 14.798], [9.268, 6.013, 18.298], [0.325, 2.419, 16.695], [8.5, 4.041, 17.982], [5.056, 7.645, 15.996], [7.302, 10.341, 13.3], [5.853, 0.756, 12.279], [0.422, 0.695, 18.662], [-0.278, 5.733, 16.315], [5.233, 6.243, 17.897], [1.315, 4.482, 16.654]]}, "run_times": ["melt and quench of 2 cells with the learned potential PET-MAD, 64 runs (154 atoms): 1,990 to 5,156 s each on 4 vCPUs (AMD EPYC, Intel Xeon).", "r²SCAN relaxation, 127 runs (154 atoms): 94 to 569 s each on 16 vCPUs (AMD EPYC, Intel Xeon).", "HSE06 single point, 4 runs (154 atoms): 332 to 412 s each on 16 vCPUs (AMD EPYC)."]}